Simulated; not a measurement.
{"formula": "MgCd3(SeO3)4", "space_group": "P-1", "property": "spin–orbit splittings at the band edges", "method": {"name": "r²SCAN with spin–orbit coupling", "program": "dft", "known_error": "In our tests on 11 semiconductors with no atom heavier than tellurium, r²SCAN's split-off energies were typically 5% under the measured ones (in Carrier and Wei, arXiv:cond-mat/0403409), while its gaps are usually too narrow, and its spin splittings have had only one test against measurement (Sakano et al., arXiv:1205.3005)."}, "notes": ["The bands, and so the gap, were made self-consistent with spin–orbit coupling, with no atom moved.", "The crystal has an inversion, which with time reversal keeps every level twofold, so no band's spins are split.", "Coordinates of k are in the reciprocal axes of the conventional cell.", "The remaining notes are on the crystal's structure and ground state.", "The gap in r²SCAN is typically 20 to 30% too narrow, by our tests."], "structure": {"cell": {"a": 8.289, "b": 8.422, "c": 9.516, "alpha": 86.2, "beta": 64.74, "gamma": 78.7}, "sites": [["Mg", "1a", 0, 0, 0], ["Mg", "1g", 0, 0.5, 0.5], ["Cd", "2i", 0.1689, 0.0321, 0.315], ["Cd", "2i", 0.2582, 0.5933, 0.1431], ["Cd", "2i", 0.3641, 0.2128, 0.9058], ["Se", "2i", 0.0172, 0.668, 0.809], ["Se", "2i", 0.2039, 0.1769, 0.6259], ["Se", "2i", 0.3701, 0.6508, 0.4101], ["Se", "2i", 0.4312, 0.7852, 0.8367], ["O", "2i", 0.0345, 0.3412, 0.6648], ["O", "2i", 0.0421, 0.3139, 0.3438], ["O", "2i", 0.0882, 0.1361, 0.1194], ["O", "2i", 0.1205, 0.0344, 0.5684], ["O", "2i", 0.1412, 0.426, 0.0528], ["O", "2i", 0.1794, 0.1135, 0.8053], ["O", "2i", 0.2159, 0.8199, 0.9809], ["O", "2i", 0.2767, 0.4998, 0.3819], ["O", "2i", 0.3277, 0.7812, 0.2732], ["O", "2i", 0.4066, 0.404, 0.6991], ["O", "2i", 0.4777, 0.052, 0.1562], ["O", "2i", 0.4788, 0.3471, 0.0594]], "relaxed_in": "r²SCAN", "starting_structure": "a measured one from the Crystallography Open Database"}, "values": {"r²SCAN_gap_without_the_coupling_eV": 4.32, "r²SCAN_gap_with_the_coupling_eV": 4.32, "valence_top_at": "zone-boundary point k = (0.5, 0.5, 0.5)", "conduction_bottom_at": "near k = (0.15, −0.21, 0.08)", "valence_spin_splitting_meV": 0, "valence_spin_splitting_coefficient_α_eV_Å": 0, "conduction_spin_splitting_meV": 0, "conduction_spin_splitting_coefficient_α_eV_Å": 0}, "ground_state": {"method": "r²SCAN", "program": "dft", "energy_above_hull_meV_per_atom": 0, "magnetic_order": "none"}, "notes_on_the_results": {"notes": ["Without the coupling, neither edge is a threefold level that lies clear of the other bands, so no split-off energy is given."]}, "run_times": {"this_property": ["r²SCAN+SOC single point with band energies (40 atoms, 3×3×3 k-mesh, with a search for the band edges over many further k-points): 57 s on 16 vCPUs (AMD EPYC)."]}}